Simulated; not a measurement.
{"formula": "Rb2AuH", "space_group": "Cmcm", "property": "effective masses", "method": {"name": "r²SCAN+rVV10 without spin–orbit coupling or phonons, as the bare bands' conductivity masses, averaged over each edge's carriers at 300 K", "program": "Our DFT code and BoltzTraP2 26.3.1", "known_error": "In our tests against HSE06 with spin–orbit coupling, r²SCAN's mean masses were 8% off for the electrons of 12 semiconductors and 13% off for the holes of nine, which were mostly too light."}, "notes": ["A carrier's mass is the harmonic mean over directions.", "The distance to the next band is the least at one k-point, among the states within 0.1 eV of the edge.", "Spin–orbit coupling on its heavy atoms can change the masses markedly.", "Coordinates of k are in the reciprocal axes of the conventional cell."], "caution": "The crystal's structure or ground state is in some doubt; see the notes after the results.", "values": {"electron_mass_mₑ": 0.56, "electron_masses_by_direction_mₑ": {"along a": 0.29, "along c": 0.53, "along b": 14}, "electron_density_of_states_mass_mₑ": 1.0, "effective_density_of_conduction_states_at_300_K_per_cm3": 2.7e+19, "conduction_bottom_at": "near k = (0.51, 0, 0)", "distance_to_the_next_conduction_band_eV": 1.23, "hole_mass_mₑ": 0.81, "hole_masses_by_direction_mₑ": {"along a": 0.42, "along c": 0.82, "along b": 10}, "hole_density_of_states_mass_mₑ": 1.4, "effective_density_of_valence_states_at_300_K_per_cm3": 4.1e+19, "valence_top_at": "near k = (0.51, 0, 0)", "distance_to_the_next_valence_band_eV": 1.56}, "structure": {"cell": {"a": 4.561, "b": 24.246, "c": 4.61}, "sites": [["Rb", "4c", 0, 0.074, 0.25], ["Rb", "4c", 0, 0.3108, 0.25], ["Au", "4c", 0, 0.4643, 0.25], ["H", "4c", 0, 0.1926, 0.25]], "relaxed_in": "r²SCAN+rVV10", "starting_structure": "a calculated one from the Alexandria database"}, "ground_state": {"method": "r²SCAN+rVV10", "program": "our DFT code", "energy_above_hull_meV_per_atom": 30, "magnetic_order": "none"}, "repeats": [{"of": "a calculation of effective masses", "report": ["Carrier masses, on the structure that our DFT code relaxed, by BoltzTraP2 on VASP's bands in r²SCAN+rVV10 without spin–orbit coupling, whose gap is 0.53 eV. They are averaged over the carriers in all of a band edge's valleys at 300 K, with one relaxation time. Below, k is in the reciprocal axes of the conventional cell.", "Electrons, whose edge lies at a point near k = (0.51, 0, 0): 0.29 mₑ along a, 0.53 along c and 13.8 along b, with a harmonic mean of 0.56. Their density-of-states mass, with all bands and valleys, is 1.04 mₑ. At the edge's own wavevector, the next band lies 1.35 eV higher. Among the states within 0.1 eV of the edge, that vertical distance falls to about 1.22 eV.", "Holes, whose edge lies at a point near k = (0.51, 0, 0): 0.42 mₑ along a, 0.82 along c and 10.4 along b, with a harmonic mean of 0.80. Their density-of-states mass, with all bands and valleys, is 1.38 mₑ. At the edge's own wavevector, the next band lies 1.73 eV lower. Among the states within 0.1 eV of the edge, that vertical distance falls to about 1.57 eV.", "Each run chooses its own uniform k-mesh, which here has 243 points, so part of any difference from another run may be the mesh's."], "run_times": {"this_calculation": ["BoltzTraP2, band interpolation and Boltzmann transport (8 atoms, 2 bands, 338 irreducible k-points): 3 s on 4 vCPUs (Intel Xeon)."]}}], "notes_on_the_results": {"notes": ["The remaining notes are on the crystal's structure and ground state.", "At its size, the gap in r²SCAN+rVV10 is typically 20 to 40% too narrow, by our tests, and can be under half the real one."]}, "run_times": {"this_property": ["Our DFT code, r²SCAN+rVV10 single point with band energies, 2 runs (8 atoms, 100 k-points): 7 s (bands at 1 k-point) and 21 s (bands at 50 k-points) on 4 vCPUs.", "Our DFT code, r²SCAN+rVV10 single point with band energies, 4 runs (8 atoms, 100 k-points): from 6 s (bands at 196 k-points) to 13 s (bands at 116 k-points) on 16 vCPUs, summing to 36 s.", "BoltzTraP2, band interpolation and Boltzmann transport (8 atoms, 2 bands, 338 irreducible k-points): 4 s on 4 vCPUs (AMD EPYC).", "Together these used 12 vCPU-minutes."]}}